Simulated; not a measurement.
{"formula": "SrMo6Te6", "space_group": "P-6", "property": "orbital make-up of the electronic states", "method": {"name": "r²SCAN+rVV10, with Löwdin's projections of the states", "program": "our DFT code", "known_error": "In our tests on 61 crystals, our DFT code and VASP agreed within 0.05 eV on a centre and 1 point on a share nine times in ten, but another choice of orbitals often changes a share by 10 to 60% of itself, and typically moves a centre by 0.1 eV, or by 0.3 for an early metal's d and 0.7 for a metal's p."}, "notes": ["Our DFT code projects the states on free atoms' orbitals, made orthogonal by Löwdin's method, and our own script averages over energy, so counts and shares are approximate.", "A shell's centre is the mean energy of the middle 80% of its filled states, over all its element's atoms, and its marks are the means around their 10% and 90% points. Its count includes its share of the bonds, so a formally empty shell has one too.", "Energies are from the Fermi level, and states are counted down to −17 eV. A shell may have gaps between its marks, so its centre is a mean and needn't be a level. Weight in a distant band can pull a mark far out, and the centre too.", "Densities of states are of both spins, and are converged to about 5%, except beside narrow peaks and in dips. Those at the Fermi level are averaged over about 0.1 eV, so beside a steep edge they take in its tail.", "The rest of the states lies in shells that aren't named, such as most elements' outer s, or in no orbital, as between the atoms. Most metals' empty p shells aren't projected on, so their neighbours' counts and shares take in part of that weight.", "The empty d shell of Sr is projected on for the shares, and not for the counts.", "The d shell of Sr is wide enough to take in part of the neighbours' states, so its weight at the Fermi level can be too high.", "These states are calculated without spin–orbit coupling, which would split Te 5p."], "caution": "The crystal's structure or ground state is in some doubt; see the notes after the results.", "structure": {"cell": {"a": 9.264, "c": 4.586}, "sites": [["Sr", "1a", 0, 0, 0], ["Mo", "3j", 0.1929, 0.4871, 0], ["Mo", "3k", 0.1528, 0.629, 0.5], ["Te", "3j", 0.417, 0.3648, 0], ["Te", "3k", 0.0261, 0.283, 0.5]], "relaxed_in": "r²SCAN+rVV10", "starting_structure": "a calculated one, made by putting other elements into a structure from the Materials Project or the Crystallography Open Database and relaxing it with the learned potential PET-OMat"}, "values": {"filled_shells": {"Mo 4d": {"electrons_per_atom": 5.2, "centre_eV": -3.1, "lower_mark_eV": -5.6, "upper_mark_eV": -1.4}, "Te 5s": {"electrons_per_atom": 1.8, "centre_eV": -12.02, "lower_mark_eV": -12.6, "upper_mark_eV": -8.2}, "Te 5p": {"electrons_per_atom": 4.5, "centre_eV": -3.54, "lower_mark_eV": -5.5, "upper_mark_eV": -1.5}}, "states_at_the_fermi_level_per_eV_per_atom": 0.15, "mean_states_per_eV_per_atom_in_ranges_from_the_fermi_level": {"−1.5 to 0 eV": 0.32, "−0.3 to 0 eV": 0.06, "0 to 0.3 eV": 0.35, "0 to 1.5 eV": 0.76}, "shares_at_the_fermi_level_percent": {"Mo 4d": 74, "Te 5p": 15, "Sr 4d": 6, "Te 5s": 1, "the rest": 4}, "states_at_the_fermi_level_per_eV_per_atom_of_its_element": {"Sr 4d": 0.11, "Mo 4d": 0.24, "Te 5s": 0.002, "Te 5p": 0.049}}, "ground_state": {"method": "r²SCAN+rVV10", "program": "our DFT code", "energy_above_hull_meV_per_atom": 0, "magnetic_order": "none"}, "notes_on_the_results": {"notes": ["Within 1.5 eV of the Fermi level the density of states, per eV and atom and averaged over about 0.1 eV, is highest (1.42) at +1.05 eV. It stays above half of that from +0.63 to +1.38 eV. Within 1.5 eV of the Fermi level it is lowest (0.049) at −0.25 eV.", "The remaining notes are on the crystal's structure and ground state.", "The ground state's bands, in r²SCAN+rVV10, touch or overlap only slightly, and that functional can close a real gap."]}, "run_times": {"this_property": ["Our DFT code, r²SCAN+rVV10 single point with density of states, 2 runs (13 atoms, 112 k-points, 896-point k-mesh for the density of states): 50 to 62 s each on 16 vCPUs (AMD EPYC).", "Of these, the runs added for the analysis of the shells (methods run: r²SCAN+rVV10) used 13 vCPU-minutes.", "Of these, the runs added for the analysis of the Fermi level (methods run: r²SCAN+rVV10) used 17 vCPU-minutes.", "A calculation may also rest on runs that weren't added for it."]}}